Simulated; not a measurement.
{"formula": "Sr5V3O12F", "space_group": "P6_3/m", "property": "point defect", "of": {"defect": "interstitial F"}, "method": {"name": "r²SCAN supercell at one k-point, searched from several starting structures in PBEsol, corrected for its size, and set against HSE06's band edges", "program": "VASP 6.6.1, with our DFT code for the band edges and the permittivity, and pydefect 0.10.1 for the correction"}, "notes": ["Charges from +3 to −1 were calculated, in a supercell of 84 atoms whose images lie 10.0 Å apart. There, at one mean-value k-point, away from Γ, VASP relaxed 15 defect structures with PBEsol, and then, with r²SCAN, the best at each charge that the defect held. A relaxation stops, often at its first step in the second functional, once it is predicted to gain under 4 meV more in the first or 8 meV in the second, and that gain is counted. One that runs out of steps may have up to 50 meV left. The size correction (after Kumagai and Oba) uses a static permittivity of 8.3 to 10.6 by axis.", "The remaining notes are on the crystal's structure and ground state.", "In our tests on thirteen oxides of pentavalent V, the gap in r²SCAN was from 13% narrower than the measured one to 30% wider, and more often wider."], "caution": "Some of these results are doubtful; see the notes after them.", "values": {"stable_charges": null, "transition_levels": null, "formation_energy_with_fermi_level_at_valence_band_top_eV": null, "formation_energy_with_fermi_level_in_mid_gap_eV": null}, "structure": {"cell": {"a": 10.008, "c": 7.43}, "sites": [["Sr", "4f", "1/3", "2/3", 0.0011], ["Sr", "6h", 0.0097, 0.2494, 0.25], ["V", "6h", 0.3991, 0.3678, 0.25], ["O", "6h", 0.1656, 0.6825, 0.25], ["O", "6h", 0.5297, 0.1268, 0.25], ["O", "12i", 0.0918, 0.3411, 0.5675], ["F", "2a", 0, 0, 0.25]], "relaxed_in": "r²SCAN", "starting_structure": "a calculated one from the Materials Project"}, "ground_state": {"method": "r²SCAN", "program": "our DFT code", "energy_above_hull_meV_per_atom": 0, "magnetic_order": "none"}, "notes_on_the_results": {"notes": ["The band edges are HSE06's, by our DFT code, 5.7 eV apart. Aligned by the mean electrostatic potential, HSE06's valence-band top lies 0.70 eV below r²SCAN's, and its conduction-band bottom 0.58 eV above r²SCAN's, whose gap is 4.38 eV with the supercell's settings. Unless it is said below, a deep level stays put while those edges move, so its depth changes by that edge's shift.", "The defect's levels aren't settled, since at a charge of +1 and 0 a run didn't finish or didn't settle.", "The study goes on without counting those runs of the defect, so none of the numbers below is settled. As the Fermi level rises through the gap, the defect's charge goes from +1 to 0, then −1. (+1/0) isn't settled: it comes out 0.27 eV above the valence-band top and 5.39 eV below the conduction-band bottom, but would move towards the trapped hole's level by as much as that one is too deep. The crossing (+1/−1) doesn't depend on that, and lies 0.93 eV above the valence-band top. (0/−1) lies 1.59 eV above the valence-band top and 4.07 eV below the conduction-band bottom: its hole traps itself on a pair of F that were 2.64 Å apart. That comes from the closed shell's own orbital, counted from the band edge, which avoids the self-interaction that spreads such a carrier. This level moves with that edge, so HSE06's shift is no part of its depth. A missing state could only deepen the acceptor level.", "At a charge of −1, it has 3 Sr at 2.53 to 2.57 Å, 2 F at 2.64 to 2.78 Å and 3 O at 2.78 to 3.07 Å, and one F atom has moved 0.9 Å away from it. At a charge of +1, it has 2 O at 2.36 to 2.84 Å, 3 Sr at 2.40 to 2.84 Å and 1 V at 2.67 Å, and one O atom has moved 2.1 Å away from it. At a charge of 0 the defect has the trapped hole. It is shared by two F, which close from 2.64 to 1.97 Å and hold 50% and 48% of its orbital.", "Formation energy, not settled: 0.44 eV with the Fermi level in mid-gap (1.41 eV at the valence-band top and −2.39 eV at the conduction-band bottom), under the conditions of growth that favour the defect most, with a chemical potential, counted from the element at 0 K, of −3.12 eV for F, in equilibrium with O₂ gas at 1000 K and 1 bar, solid SrF₂ from the Materials Project and solid Sr₂V₂O₇ from the Materials Project. Under the conditions that favour it least, it costs 2.74 eV more. Where the energy is below zero, the defect would form until it had moved the Fermi level.", "At a charge of 0 the defect can capture an electron from the conduction-band bottom, which frees 4.07 eV. Its luminescence isn't settled, since its levels aren't, so these numbers are only for information. The atoms then move, by 6.2 amu^½ Å in mass-weighted distance, and give 2.21 eV to phonons, so the emission peaks at 1.86 eV. Of that relaxation, 0.38 eV is the correction for the cell's size, mostly for the ions' polarisation beyond it. The motion and its forces are only those within the cell. By the forces that set off that motion, the phonons' mean energy is 50 meV, and so the Huang–Rhys factor is 44. That makes the band 0.78 eV wide at half its height in the cold, and 0.91 eV at 300 K. The two states' parabolas cross 0.39 eV up, which is the classical barrier to capture without light. Any error in HSE06's gap passes into these energies.", "At a charge of +1 and 0 at least one starting structure didn't settle, or rearranged the whole cell, and is left out.", "Only its likeliest places were calculated, so a lower one may have been missed. At a charge of +1 it has pushed one O so far that it may have taken that atom's site, and left that atom as the interstitial. The two may then cost less apart. Only the nearest neighbours are listed, so longer bonds may be left out."], "on_the_method": {"known_error": "This sort of defect wasn't checked systematically, but donors' levels deeper than 0.1 eV were 0.4 eV from measured ones on average, and anion vacancies' 0.6 eV; formation energies were 0.5 eV off for Schottky and Frenkel pairs, nearly all in halides, and a like calculation of neutral oxygen vacancies was 0.8 eV off."}}, "run_times": {"this_property": ["Our DFT code, r²SCAN single point (42 atoms, 3×3×3 k-mesh): 19 s on 4 vCPUs (AMD EPYC).", "Our DFT code, HSE06 single point with band energies (42 atoms, 12 k-points, bands at 6 k-points): 4.7 min on 16 vCPUs (AMD EPYC).", "Our DFT code, r²SCAN single point with band energies (42 atoms, 36 k-points, bands at 4 k-points): 13 s on 16 vCPUs (AMD EPYC).", "Our DFT code, r²SCAN DFPT Γ-point phonons, permittivity and Born charges with their ground state (42 atoms, 3×3×3 k-mesh, further k-points of its own for the field's response): 3.0 min on 16 vCPUs (AMD EPYC).", "pydefect, finite-size charge corrections, 24 runs: 2 to 4 s each on 4 vCPUs (AMD EPYC), summing to 65 s.", "Its runs, timed or not, include those on the perfect crystal, and any on an element, but not those behind its hull of competing phases."]}}